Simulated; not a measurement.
{"series": "Guests between the atoms in Nb2O5 (C2/c)", "what_changes": "the guest", "about": "These values are gathered from the members' own records, and the series may have further members that aren't given here. A pair of members is compared in the methods that have both. The methods disagree on it if two put it in opposite orders, each by more than any stated margin, and it's otherwise too close to tell if one is within that margin. Signs are counted likewise. A percentage is null where the mean size is within the margin. Agreement between methods doesn't show that they're right.", "quantities": [{"quantity": "the donor level, at which it stops being positive, in eV below the conduction-band bottom", "methods_and_checks": ["Each member is one guest atom in a supercell at one k-point, corrected for the cell's size, and usually by a larger cell in r²SCAN, which in narrow gaps has four. With VASP its structures were searched for in PBEsol and relaxed in r²SCAN, with rVV10 where that is named. The hybrids HSE06 and DD-RSH-CAM, in our DFT code, start mainly from those and from each other's, and r²SCAN's levels are set against HSE06's band edges, so the three aren't independent. Spin–orbit coupling is left out. Where an element has several sites, members may be on different ones. A value that isn't settled is left out, and the members' own records have further doubts. On 104 measured levels r²SCAN was 14% of the gap off on average, which passed our mark. It missed on 3d metals on a site and in Ge. On 105 measured levels HSE06 was 13% of the gap off on average, which passed our mark. It missed on 3d metals on a site, on interstitials and in Ge. On 98 measured levels DD-RSH-CAM was 16% of the gap off on average, which passed our mark. It missed on 3d metals on a site, on interstitials, in Ge, on single acceptors, on interstitial hydrogen and on 3d metals. The tests of the method as it's run here weren't blind: the calculation, and our rules for which values count, were refined after results on those cases had been seen, though nothing was fitted to them. In earlier blind tests against measurement, all three passed our mark on hydrogen and missed it on single donors, and r²SCAN passed it on 3d metals and missed it on single acceptors. A level in the gap is never negative, so the tally of signs says nothing here."], "members": [{"member": "H", "note": "It rests on a trapped carrier's orbital in r²SCAN.", "r²SCAN": 0.52, "HSE06": 0.44, "DD-RSH-CAM": 0.74}, {"member": "Li", "note": "It rests on a trapped carrier's orbital in r²SCAN. A spread carrier makes it less sure in HSE06.", "r²SCAN": 0.17, "HSE06": 0.06, "DD-RSH-CAM": 0.37}, {"member": "B", "note": "None is counted, though there may be one, in r²SCAN. It isn't settled in HSE06 and DD-RSH-CAM."}, {"member": "C", "note": "It is (+3/0) in each method. It rests on a trapped carrier's orbital in r²SCAN.", "r²SCAN": 0.45, "HSE06": 0.47, "DD-RSH-CAM": 0.58}, {"member": "F", "note": "It is (+1/−1) in each method. At a charge of +5 the larger supercell gave no usable energy for its lowest state. It was also given starting structures that our other runs suggested, which other members may have lacked. At a charge of +5, +4, +3, +2 and +1 it has taken one O's site in r²SCAN, so the atom without a site is the host's.", "r²SCAN": 1.81, "HSE06": 1.76, "DD-RSH-CAM": 1.92}, {"member": "Na", "note": "It rests on a trapped carrier's orbital in r²SCAN. A spread carrier makes it less sure in HSE06.", "r²SCAN": 0.21, "HSE06": 0.1, "DD-RSH-CAM": 0.4}, {"member": "Al", "note": "None is counted, though there may be one, in r²SCAN. It isn't settled in HSE06 and DD-RSH-CAM."}, {"member": "Si", "note": "None is counted, though there may be one, in r²SCAN. It isn't settled in HSE06 and DD-RSH-CAM."}, {"member": "Cl", "note": "It is (+1/−1) in each method. HSE06 isn't given the part of the larger supercell's change that it has already gained. It was also given starting structures that our other runs suggested, which other members may have lacked.", "r²SCAN": 1.38, "HSE06": 1.36, "DD-RSH-CAM": 1.53}, {"member": "Ar", "note": "It is (+2/0) in r²SCAN. It is (+3/0) in HSE06 and DD-RSH-CAM. At a charge of +2 it has taken one O's site in r²SCAN, so the atom without a site is the host's. Its charges are probably the host's.", "r²SCAN": 2.07, "HSE06": 2.18, "DD-RSH-CAM": 2.32}, {"member": "K", "note": "It isn't settled in r²SCAN. At a charge of 0 the larger supercell gave no usable energy for its lowest state.", "HSE06": 0.09, "DD-RSH-CAM": 0.35}, {"member": "Ti", "note": "None is counted, though there may be one, in r²SCAN. It isn't settled in HSE06 and DD-RSH-CAM."}, {"member": "Cr", "note": "It isn't settled in r²SCAN and HSE06. At a charge of +6 the larger supercell gave no usable energy for its lowest state.", "DD-RSH-CAM": 0.15}, {"member": "Fe", "note": "At a charge of +6 the larger supercell gave no usable energy for its lowest state.", "r²SCAN": 0.34, "HSE06": 0.06, "DD-RSH-CAM": 0.33}, {"member": "Ni", "r²SCAN": 0.29, "HSE06": 0.03, "DD-RSH-CAM": 0.3}, {"member": "Cu", "note": "A hydrogen-like model gives it in r²SCAN. A spread carrier makes it less sure in HSE06. It isn't settled in DD-RSH-CAM.", "r²SCAN": 0.02, "HSE06": 0.04}, {"member": "Zn", "note": "None is counted, though there may be one, in r²SCAN. It isn't settled in HSE06 and DD-RSH-CAM."}, {"member": "As", "note": "It is (+3/−1) in r²SCAN. It is (+2/−1) in HSE06 and DD-RSH-CAM.", "r²SCAN": 0.55, "HSE06": 0.48, "DD-RSH-CAM": 0.64}, {"member": "Mo", "note": "It was also given starting structures that our other runs suggested, which other members may have lacked. At a charge of +6 and +4 it has taken one Nb's site in r²SCAN, so the atom without a site is the host's.", "r²SCAN": 0.71, "HSE06": 0.56, "DD-RSH-CAM": 0.6}, {"member": "Ru", "note": "None is counted, though there may be one, in r²SCAN. It isn't settled in HSE06 and DD-RSH-CAM."}, {"member": "Ta", "note": "None is counted, though there may be one, in r²SCAN. It isn't settled in HSE06 and DD-RSH-CAM. It has no larger supercell. At a charge of +5, +3 and +1 it has taken one Nb's site in r²SCAN, so the atom without a site is the host's."}, {"member": "W", "note": "It is (+2/0) in r²SCAN and HSE06. At a charge of +6 and +4 it has taken one Nb's site in r²SCAN, so the atom without a site is the host's.", "r²SCAN": 0.68, "HSE06": 0.54, "DD-RSH-CAM": 0.71}, {"member": "Pt", "note": "None is counted, though there may be one, in r²SCAN. It isn't settled in HSE06 and DD-RSH-CAM. It was also given starting structures that our other runs suggested, which other members may have lacked. At a charge of +7 it has taken one Nb's site in r²SCAN, so the atom without a site is the host's."}, {"member": "Au", "note": "None is counted, though there may be one, in r²SCAN. It isn't settled in HSE06 and DD-RSH-CAM."}], "agreement": {"margin": 0.05, "all methods": {"on_each_member's_sign": {"agree": 12, "disagree": 0, "too_close_to_tell": 2}, "on_each_pair's_order": {"agree": 69, "disagree": 4, "too_close_to_tell": 17}}, "DD-RSH-CAM against HSE06": {"on_each_member's_sign": {"agree": 12, "disagree": 0, "too_close_to_tell": 1}, "on_each_pair's_order": {"agree": 61, "disagree": 1, "too_close_to_tell": 16}, "mean_difference": 0.205, "mean_absolute_difference_as_percent_of_the_mean_size": 32.7, "mean_absolute_difference_in_changes_between_members_as_percent_of_their_mean_size": 13.3}, "r²SCAN against HSE06": {"on_each_member's_sign": {"agree": 11, "disagree": 0, "too_close_to_tell": 2}, "on_each_pair's_order": {"agree": 65, "disagree": 1, "too_close_to_tell": 12}, "mean_difference": 0.0862, "mean_absolute_difference_as_percent_of_the_mean_size": 17.6, "mean_absolute_difference_in_changes_between_members_as_percent_of_their_mean_size": 17.0}}}, {"quantity": "the acceptor level, at which it turns negative, in eV above the valence-band top", "methods_and_checks": ["Each member is one guest atom in a supercell at one k-point, corrected for the cell's size, and usually by a larger cell in r²SCAN, which in narrow gaps has four. With VASP its structures were searched for in PBEsol and relaxed in r²SCAN, with rVV10 where that is named. The hybrids HSE06 and DD-RSH-CAM, in our DFT code, start mainly from those and from each other's, and r²SCAN's levels are set against HSE06's band edges, so the three aren't independent. Spin–orbit coupling is left out. Where an element has several sites, members may be on different ones. A value that isn't settled is left out, and the members' own records have further doubts. On 104 measured levels r²SCAN was 14% of the gap off on average, which passed our mark. It missed on 3d metals on a site and in Ge. On 105 measured levels HSE06 was 13% of the gap off on average, which passed our mark. It missed on 3d metals on a site, on interstitials and in Ge. On 98 measured levels DD-RSH-CAM was 16% of the gap off on average, which passed our mark. It missed on 3d metals on a site, on interstitials, in Ge, on single acceptors, on interstitial hydrogen and on 3d metals. The tests of the method as it's run here weren't blind: the calculation, and our rules for which values count, were refined after results on those cases had been seen, though nothing was fitted to them. In earlier blind tests against measurement, all three passed our mark on hydrogen and missed it on single donors, and r²SCAN passed it on 3d metals and missed it on single acceptors. A level in the gap is never negative, so the tally of signs says nothing here."], "members": [{"member": "H", "note": "None is counted, though there may be one, in r²SCAN and HSE06.", "DD-RSH-CAM": 4.62}, {"member": "Li", "note": "None is counted, though there may be one, in each method."}, {"member": "B", "note": "None is counted, though there may be one, in each method."}, {"member": "C", "note": "None is counted, though there may be one, in each method."}, {"member": "N", "r²SCAN": 2.93, "HSE06": 3.07, "DD-RSH-CAM": 3.71}, {"member": "F", "note": "It is (+1/−1) in each method. At a charge of +5 the larger supercell gave no usable energy for its lowest state. It was also given starting structures that our other runs suggested, which other members may have lacked. At a charge of +5, +4, +3, +2 and +1 it has taken one O's site in r²SCAN, so the atom without a site is the host's.", "r²SCAN": 2.25, "HSE06": 2.32, "DD-RSH-CAM": 2.9}, {"member": "Na", "note": "None is counted, though there may be one, in each method."}, {"member": "Mg", "note": "None is counted, though there may be one, in r²SCAN and DD-RSH-CAM. It isn't settled in HSE06."}, {"member": "Al", "note": "None is counted, though there may be one, in r²SCAN. It isn't settled in HSE06 and DD-RSH-CAM."}, {"member": "Si", "note": "None is counted, though there may be one, in r²SCAN. It isn't settled in HSE06 and DD-RSH-CAM."}, {"member": "Cl", "note": "It is (+1/−1) in each method. HSE06 isn't given the part of the larger supercell's change that it has already gained. It was also given starting structures that our other runs suggested, which other members may have lacked.", "r²SCAN": 2.68, "HSE06": 2.72, "DD-RSH-CAM": 3.29}, {"member": "Ar", "note": "None is counted, though there may be one, in each method. At a charge of +2 it has taken one O's site in r²SCAN, so the atom without a site is the host's. Its charges are probably the host's."}, {"member": "K", "note": "None is counted, though there may be one, in each method. At a charge of 0 the larger supercell gave no usable energy for its lowest state."}, {"member": "Ti", "note": "None is counted, though there may be one, in r²SCAN. It isn't settled in HSE06 and DD-RSH-CAM."}, {"member": "Cr", "note": "None is counted, though there may be one, in r²SCAN and DD-RSH-CAM. It isn't settled in HSE06. At a charge of +6 the larger supercell gave no usable energy for its lowest state."}, {"member": "Fe", "note": "None is counted, though there may be one, in r²SCAN. It isn't settled in HSE06 and DD-RSH-CAM. At a charge of +6 the larger supercell gave no usable energy for its lowest state."}, {"member": "Co", "note": "None is counted, though there may be one, in r²SCAN. It isn't settled in HSE06 and DD-RSH-CAM."}, {"member": "Ni", "note": "None is counted, though there may be one, in each method."}, {"member": "Cu", "note": "None was found in r²SCAN and HSE06. It isn't settled in DD-RSH-CAM."}, {"member": "Zn", "note": "None is counted, though there may be one, in each method."}, {"member": "As", "note": "It is (+3/−1) in r²SCAN. It is (+2/−1) in HSE06 and DD-RSH-CAM.", "r²SCAN": 3.52, "HSE06": 3.6, "DD-RSH-CAM": 4.18}, {"member": "Mo", "note": "None is counted, though there may be one, in each method. It was also given starting structures that our other runs suggested, which other members may have lacked. At a charge of +6 and +4 it has taken one Nb's site in r²SCAN, so the atom without a site is the host's."}, {"member": "Ru", "note": "None is counted, though there may be one, in each method."}, {"member": "Ag", "note": "None is counted, though there may be one, in each method."}, {"member": "Ta", "note": "None is counted, though there may be one, in r²SCAN. It isn't settled in HSE06 and DD-RSH-CAM. It has no larger supercell. At a charge of +5, +3 and +1 it has taken one Nb's site in r²SCAN, so the atom without a site is the host's."}, {"member": "W", "note": "None is counted, though there may be one, in each method. At a charge of +6 and +4 it has taken one Nb's site in r²SCAN, so the atom without a site is the host's."}, {"member": "Pt", "note": "None is counted, though there may be one, in r²SCAN. It isn't settled in HSE06 and DD-RSH-CAM. It was also given starting structures that our other runs suggested, which other members may have lacked. At a charge of +7 it has taken one Nb's site in r²SCAN, so the atom without a site is the host's."}, {"member": "Au", "note": "None is counted, though there may be one, in r²SCAN. It isn't settled in HSE06 and DD-RSH-CAM."}], "agreement": {"margin": 0.05, "all methods": {"on_each_member's_sign": {"agree": 4, "disagree": 0}, "on_each_pair's_order": {"agree": 6, "disagree": 0}}, "r²SCAN against DD-RSH-CAM": {"on_each_member's_sign": {"agree": 4, "disagree": 0}, "on_each_pair's_order": {"agree": 6, "disagree": 0}, "mean_difference": -0.675, "mean_absolute_difference_as_percent_of_the_mean_size": 19.2, "mean_absolute_difference_in_changes_between_members_as_percent_of_their_mean_size": 12.2}, "HSE06 against DD-RSH-CAM": {"on_each_member's_sign": {"agree": 4, "disagree": 0}, "on_each_pair's_order": {"agree": 6, "disagree": 0}, "mean_difference": -0.592, "mean_absolute_difference_as_percent_of_the_mean_size": 16.8, "mean_absolute_difference_in_changes_between_members_as_percent_of_their_mean_size": 4.9}}}, {"quantity": "formation energy from the elements at 0 K, with the Fermi level in mid-gap, in eV", "methods_and_checks": ["The guest comes from its element at 0 K, and any atom that it replaces returns to its own, so no compound limits their chemical potentials. The Fermi level is in the middle of HSE06's gap, and each method has its own lowest charge there. The elements have r²SCAN's structures and magnetic orders in each method, but for weak moments and moves worth under 0.05 eV, and any change that r²SCAN found in a larger supercell is added in each. Unless it's noted otherwise, the r²SCAN and rev-vdW-DF2 values are VASP's, shifted by our DFT code's difference from it on single points in r²SCAN. The HSE06 value comes from the same code and supercells as its levels, with no dispersion forces. The rev-vdW-DF2 value comes from single points in VASP on r²SCAN's structures and spins, at each charge within 0.5 eV of the lowest in r²SCAN. HSE06's and rev-vdW-DF2's formation energies haven't been checked against measurements."], "members": [{"member": "H", "r²SCAN": -1.2, "HSE06": -1.27, "rev-vdW-DF2": -1.07}, {"member": "Li", "r²SCAN": -3.63, "HSE06": -3.58, "rev-vdW-DF2": -3.47}, {"member": "B", "note": "The shift of VASP's values is 0.24 eV upwards.", "r²SCAN": -4.67, "HSE06": -4.7, "rev-vdW-DF2": -4.29}, {"member": "C", "r²SCAN": -1.47, "HSE06": -1.76, "rev-vdW-DF2": -1.24}, {"member": "F", "note": "At a charge of +5 the larger supercell gave no usable energy for its lowest state. It was also given starting structures that our other runs suggested, which other members may have lacked. At a charge of +5, +4, +3, +2 and +1 it has taken one O's site in r²SCAN, so the atom without a site is the host's.", "r²SCAN": -0.36, "HSE06": -0.2, "rev-vdW-DF2": -0.4}, {"member": "Na", "r²SCAN": -2.37, "HSE06": -2.25, "rev-vdW-DF2": -2.08}, {"member": "Mg", "r²SCAN": -5.32, "HSE06": -5.21, "rev-vdW-DF2": -4.94}, {"member": "Al", "r²SCAN": -6.91, "HSE06": -6.85, "rev-vdW-DF2": -6.33}, {"member": "Si", "note": "The shift of VASP's values is 0.22 eV upwards.", "r²SCAN": -6.38, "HSE06": -6.46, "rev-vdW-DF2": -5.76}, {"member": "P", "note": "The shift of VASP's values is 0.32 eV upwards.", "r²SCAN": -4.25, "HSE06": -4.55, "rev-vdW-DF2": -3.64}, {"member": "Cl", "note": "HSE06 isn't given the part of the larger supercell's change that it has already gained. It was also given starting structures that our other runs suggested, which other members may have lacked.", "r²SCAN": 2.66, "HSE06": 2.84, "rev-vdW-DF2": 2.31}, {"member": "Ar", "note": "The shift of VASP's values is 0.22 eV downwards. At a charge of +2 it has taken one O's site in r²SCAN, so the atom without a site is the host's. Its charges are probably the host's.", "r²SCAN": 4.77, "HSE06": 4.95, "rev-vdW-DF2": 4.4}, {"member": "K", "note": "The shift of VASP's values is 0.28 eV downwards. At a charge of 0 the larger supercell gave no usable energy for its lowest state.", "r²SCAN": -0.54, "HSE06": -0.38, "rev-vdW-DF2": -0.55}, {"member": "Ti", "note": "HSE06's value rests on elemental Ti, and a hybrid is poorly suited to a metal with partly filled d bands.", "r²SCAN": -8.02, "HSE06": -8.13, "rev-vdW-DF2": -7.37}, {"member": "Cr", "note": "At a charge of +6 the larger supercell gave no usable energy for its lowest state.", "r²SCAN": -4.8, "rev-vdW-DF2": -3.85}, {"member": "Fe", "note": "At a charge of +6 the larger supercell gave no usable energy for its lowest state.", "r²SCAN": -2.69, "rev-vdW-DF2": -1.72}, {"member": "Co", "note": "The charge in mid-gap is +3 in r²SCAN, +2 in HSE06, +3 in rev-vdW-DF2. HSE06's value rests on elemental Co, and a hybrid is poorly suited to a magnetic metal.", "r²SCAN": -1.96, "HSE06": -2.68, "rev-vdW-DF2": -1.36}, {"member": "Ni", "note": "HSE06's value rests on elemental Ni, and a hybrid is poorly suited to a magnetic metal.", "r²SCAN": -1.77, "HSE06": -2.48, "rev-vdW-DF2": -0.78}, {"member": "Cu", "r²SCAN": -0.5, "HSE06": -0.71, "rev-vdW-DF2": -0.04}, {"member": "Zn", "r²SCAN": -2.41, "HSE06": -2.41, "rev-vdW-DF2": -1.99}, {"member": "As", "note": "The shift of VASP's values is 0.20 eV upwards.", "r²SCAN": -1.76, "HSE06": -2.0, "rev-vdW-DF2": -1.17}, {"member": "Mo", "note": "HSE06's value rests on elemental Mo, and a hybrid is poorly suited to a metal with partly filled d bands. It was also given starting structures that our other runs suggested, which other members may have lacked. At a charge of +6 and +4 it has taken one Nb's site in r²SCAN, so the atom without a site is the host's.", "r²SCAN": -4.64, "HSE06": -4.5, "rev-vdW-DF2": -4.17}, {"member": "Ru", "note": "The charge in mid-gap is +3 in r²SCAN, +3 in HSE06, +2 in rev-vdW-DF2. HSE06's value rests on elemental Ru, and a hybrid is poorly suited to a metal with partly filled d bands.", "r²SCAN": -0.92, "HSE06": -1.28, "rev-vdW-DF2": -0.59}, {"member": "Ag", "note": "The shift of VASP's values is 0.24 eV downwards.", "r²SCAN": 1.07, "HSE06": 1.1, "rev-vdW-DF2": 1.16}, {"member": "Ta", "note": "HSE06's value rests on elemental Ta, and a hybrid is poorly suited to a metal with partly filled d bands. It has no larger supercell. At a charge of +5, +3 and +1 it has taken one Nb's site in r²SCAN, so the atom without a site is the host's.", "r²SCAN": -8.17, "HSE06": -8.39, "rev-vdW-DF2": -7.44}, {"member": "W", "note": "HSE06's value rests on elemental W, and a hybrid is poorly suited to a metal with partly filled d bands. The shift of VASP's values is 0.37 eV downwards. At a charge of +6 and +4 it has taken one Nb's site in r²SCAN, so the atom without a site is the host's.", "r²SCAN": -5.29, "HSE06": -5.14, "rev-vdW-DF2": -4.73}, {"member": "Pt", "note": "It was also given starting structures that our other runs suggested, which other members may have lacked. At a charge of +7 it has taken one Nb's site in r²SCAN, so the atom without a site is the host's.", "r²SCAN": 0.58, "rev-vdW-DF2": 0.94}, {"member": "Au", "r²SCAN": 2.34, "rev-vdW-DF2": 2.32}], "agreement": {"margin": 0.1, "all methods": {"on_each_member's_sign": {"agree": 27, "disagree": 0, "too_close_to_tell": 1}, "on_each_pair's_order": {"agree": 355, "disagree": 12, "too_close_to_tell": 11}}, "rev-vdW-DF2 against r²SCAN": {"on_each_member's_sign": {"agree": 27, "disagree": 0, "too_close_to_tell": 1}, "on_each_pair's_order": {"agree": 361, "disagree": 7, "too_close_to_tell": 10}, "mean_difference": 0.384, "mean_absolute_difference_as_percent_of_the_mean_size": 13.5, "mean_absolute_difference_in_changes_between_members_as_percent_of_their_mean_size": 10.9}, "HSE06 against r²SCAN": {"on_each_member's_sign": {"agree": 24, "disagree": 0}, "on_each_pair's_order": {"agree": 265, "disagree": 3, "too_close_to_tell": 8}, "mean_difference": -0.0833, "mean_absolute_difference_as_percent_of_the_mean_size": 5.8, "mean_absolute_difference_in_changes_between_members_as_percent_of_their_mean_size": 7.6}}}, {"quantity": "its charge with the Fermi level in mid-gap", "methods_and_checks": ["Each member is one guest atom in a supercell at one k-point, corrected for the cell's size, and usually by a larger cell in r²SCAN, which in narrow gaps has four. With VASP its structures were searched for in PBEsol and relaxed in r²SCAN, with rVV10 where that is named. The hybrids HSE06 and DD-RSH-CAM, in our DFT code, start mainly from those and from each other's, and r²SCAN's levels are set against HSE06's band edges, so the three aren't independent. Spin–orbit coupling is left out. Where an element has several sites, members may be on different ones. A value that isn't settled is left out, and the members' own records have further doubts. On 104 measured levels r²SCAN was 14% of the gap off on average, which passed our mark. It missed on 3d metals on a site and in Ge. On 105 measured levels HSE06 was 13% of the gap off on average, which passed our mark. It missed on 3d metals on a site, on interstitials and in Ge. On 98 measured levels DD-RSH-CAM was 16% of the gap off on average, which passed our mark. It missed on 3d metals on a site, on interstitials, in Ge, on single acceptors, on interstitial hydrogen and on 3d metals. The tests of the method as it's run here weren't blind: the calculation, and our rules for which values count, were refined after results on those cases had been seen, though nothing was fitted to them. In earlier blind tests against measurement, all three passed our mark on hydrogen and missed it on single donors, and r²SCAN passed it on 3d metals and missed it on single acceptors. In the tallies, a charge of 0 or two equal charges count as too close to tell."], "members": [{"member": "H", "r²SCAN": 1.0, "HSE06": 1.0, "DD-RSH-CAM": 1.0}, {"member": "Li", "r²SCAN": 1.0, "HSE06": 1.0, "DD-RSH-CAM": 1.0}, {"member": "B", "r²SCAN": 3.0, "HSE06": 3.0, "DD-RSH-CAM": 3.0}, {"member": "C", "r²SCAN": 4.0, "HSE06": 4.0, "DD-RSH-CAM": 4.0}, {"member": "F", "note": "At a charge of +5 the larger supercell gave no usable energy for its lowest state. It was also given starting structures that our other runs suggested, which other members may have lacked. At a charge of +5, +4, +3, +2 and +1 it has taken one O's site in r²SCAN, so the atom without a site is the host's.", "r²SCAN": 1.0, "HSE06": 1.0, "DD-RSH-CAM": 1.0}, {"member": "Na", "r²SCAN": 1.0, "HSE06": 1.0, "DD-RSH-CAM": 1.0}, {"member": "Mg", "r²SCAN": 2.0, "HSE06": 2.0, "DD-RSH-CAM": 2.0}, {"member": "Al", "r²SCAN": 3.0, "HSE06": 3.0, "DD-RSH-CAM": 3.0}, {"member": "Si", "r²SCAN": 4.0, "HSE06": 4.0, "DD-RSH-CAM": 4.0}, {"member": "P", "r²SCAN": 5.0, "HSE06": 5.0, "DD-RSH-CAM": 5.0}, {"member": "Cl", "note": "HSE06 isn't given the part of the larger supercell's change that it has already gained. It was also given starting structures that our other runs suggested, which other members may have lacked.", "r²SCAN": 1.0, "HSE06": 1.0, "DD-RSH-CAM": 1.0}, {"member": "Ar", "note": "At a charge of +2 it has taken one O's site in r²SCAN, so the atom without a site is the host's. Its charges are probably the host's.", "r²SCAN": 0.0, "HSE06": 0.0, "DD-RSH-CAM": 3.0}, {"member": "K", "note": "At a charge of 0 the larger supercell gave no usable energy for its lowest state.", "r²SCAN": 1.0, "HSE06": 1.0, "DD-RSH-CAM": 1.0}, {"member": "Ti", "r²SCAN": 4.0, "HSE06": 4.0, "DD-RSH-CAM": 4.0}, {"member": "Cr", "note": "At a charge of +6 the larger supercell gave no usable energy for its lowest state.", "r²SCAN": 3.0, "DD-RSH-CAM": 3.0}, {"member": "Fe", "note": "At a charge of +6 the larger supercell gave no usable energy for its lowest state.", "r²SCAN": 3.0}, {"member": "Co", "r²SCAN": 3.0, "HSE06": 2.0, "DD-RSH-CAM": 2.0}, {"member": "Ni", "r²SCAN": 2.0, "HSE06": 2.0, "DD-RSH-CAM": 2.0}, {"member": "Cu", "r²SCAN": 2.0, "HSE06": 2.0}, {"member": "Zn", "r²SCAN": 2.0, "HSE06": 2.0, "DD-RSH-CAM": 2.0}, {"member": "As", "r²SCAN": 5.0, "HSE06": 5.0, "DD-RSH-CAM": 5.0}, {"member": "Mo", "note": "It was also given starting structures that our other runs suggested, which other members may have lacked. At a charge of +6 and +4 it has taken one Nb's site in r²SCAN, so the atom without a site is the host's.", "r²SCAN": 6.0, "HSE06": 6.0, "DD-RSH-CAM": 6.0}, {"member": "Ru", "r²SCAN": 3.0, "HSE06": 3.0, "DD-RSH-CAM": 4.0}, {"member": "Ag", "r²SCAN": 1.0, "HSE06": 1.0, "DD-RSH-CAM": 1.0}, {"member": "Ta", "note": "It has no larger supercell. At a charge of +5, +3 and +1 it has taken one Nb's site in r²SCAN, so the atom without a site is the host's.", "r²SCAN": 5.0, "HSE06": 5.0, "DD-RSH-CAM": 5.0}, {"member": "W", "note": "At a charge of +6 and +4 it has taken one Nb's site in r²SCAN, so the atom without a site is the host's.", "r²SCAN": 6.0, "HSE06": 6.0, "DD-RSH-CAM": 6.0}, {"member": "Pt", "note": "It was also given starting structures that our other runs suggested, which other members may have lacked. At a charge of +7 it has taken one Nb's site in r²SCAN, so the atom without a site is the host's.", "r²SCAN": 4.0}, {"member": "Au", "r²SCAN": 1.0}], "agreement": {"all methods": {"on_each_member's_sign": {"agree": 24, "disagree": 0, "too_close_to_tell": 1}, "on_each_pair's_order": {"agree": 234, "disagree": 11, "too_close_to_tell": 54}}, "HSE06 against r²SCAN": {"on_each_member's_sign": {"agree": 23, "disagree": 0, "too_close_to_tell": 1}, "on_each_pair's_order": {"agree": 232, "disagree": 0, "too_close_to_tell": 44}, "mean_difference": -0.0417, "mean_absolute_difference_as_percent_of_the_mean_size": 1.5, "mean_absolute_difference_in_changes_between_members_as_percent_of_their_mean_size": 4.1}, "DD-RSH-CAM against r²SCAN": {"on_each_member's_sign": {"agree": 23, "disagree": 0, "too_close_to_tell": 1}, "on_each_pair's_order": {"agree": 215, "disagree": 11, "too_close_to_tell": 50}, "mean_difference": 0.125, "mean_absolute_difference_as_percent_of_the_mean_size": 7.5, "mean_absolute_difference_in_changes_between_members_as_percent_of_their_mean_size": 20.1}}}, {"quantity": "the distance from the guest to its nearest atom at that charge, in Å", "methods_and_checks": ["It is VASP's, in the first supercell, after a search in PBEsol, and wasn't checked against measurement. Each functional relaxes from the last one's structure, and stops once it's predicted to gain under 8 meV more (16 in r²SCAN, after its first step), so distances may be a few hundredths of an Å off its own minimum, or still the last one's."], "members": [{"member": "H", "r²SCAN": 0.97}, {"member": "Li", "r²SCAN": 1.87}, {"member": "B", "r²SCAN": 1.36}, {"member": "C", "r²SCAN": 1.27}, {"member": "F", "note": "At a charge of +5 the larger supercell gave no usable energy for its lowest state. It was also given starting structures that our other runs suggested, which other members may have lacked. At a charge of +5, +4, +3, +2 and +1 it has taken one O's site in r²SCAN, so the atom without a site is the host's."}, {"member": "Na", "r²SCAN": 2.05}, {"member": "Mg", "r²SCAN": 1.94}, {"member": "Al", "r²SCAN": 1.82}, {"member": "Si", "r²SCAN": 1.73}, {"member": "P", "r²SCAN": 1.66}, {"member": "Cl", "note": "HSE06 isn't given the part of the larger supercell's change that it has already gained. It was also given starting structures that our other runs suggested, which other members may have lacked.", "r²SCAN": 1.76}, {"member": "Ar", "note": "At a charge of +2 it has taken one O's site in r²SCAN, so the atom without a site is the host's. Its charges are probably the host's.", "r²SCAN": 2.39}, {"member": "K", "note": "At a charge of 0 the larger supercell gave no usable energy for its lowest state.", "r²SCAN": 2.23}, {"member": "Ti", "r²SCAN": 1.83}, {"member": "Cr", "note": "At a charge of +6 the larger supercell gave no usable energy for its lowest state.", "r²SCAN": 1.91}, {"member": "Fe", "note": "At a charge of +6 the larger supercell gave no usable energy for its lowest state.", "r²SCAN": 1.89}, {"member": "Co", "r²SCAN": 1.87}, {"member": "Ni", "r²SCAN": 1.95}, {"member": "Cu", "r²SCAN": 1.89}, {"member": "Zn", "r²SCAN": 1.92}, {"member": "As", "r²SCAN": 1.79}, {"member": "Mo", "note": "It was also given starting structures that our other runs suggested, which other members may have lacked. At a charge of +6 and +4 it has taken one Nb's site in r²SCAN, so the atom without a site is the host's."}, {"member": "Ru", "r²SCAN": 1.96}, {"member": "Ag", "r²SCAN": 2.07}, {"member": "Ta", "note": "It has no larger supercell. At a charge of +5, +3 and +1 it has taken one Nb's site in r²SCAN, so the atom without a site is the host's.", "r²SCAN": 1.93}, {"member": "W", "note": "At a charge of +6 and +4 it has taken one Nb's site in r²SCAN, so the atom without a site is the host's."}, {"member": "Pt", "note": "It was also given starting structures that our other runs suggested, which other members may have lacked. At a charge of +7 it has taken one Nb's site in r²SCAN, so the atom without a site is the host's.", "r²SCAN": 1.98}, {"member": "Au", "r²SCAN": 2.0}]}]}